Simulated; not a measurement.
{"series": "A film of a tetragonal (P4mm) perovskite-type crystal (001), 17 cation planes thick, ending in BO₂, at the polar bulk's lattice, on SrO-ended SrRuO₃(001) and under Au(001)", "what_changes": "the film", "about": "These values are gathered from the members' own records, and the series may have further members that aren't given here. A pair of members is compared in the methods that have both. The methods disagree on it if two put it in opposite orders, each by more than any stated margin, and it's otherwise too close to tell if one is within that margin. Signs are counted likewise. A percentage is null where the mean size is within the margin. Agreement between methods doesn't show that they're right.", "quantities": [{"quantity": "the electron barrier at the top electrode, with the polarisation pointing away from it, with HSE06's band edges, in eV", "methods_and_checks": ["Each is a shorted, periodic stack at 0 K, relaxed in r²SCAN+rVV10 in VASP from one domain, with interfaces that the learned potential PET-MAD proposed. The other methods are single points on that structure. The electrodes are strained onto the film, by amounts and in cells that can differ between members. An alloy is one ordered arrangement. A stack with an electrode of pure Fe, Co or Ni has collinear spin, and any other has no spin, even if it's magnetic. A barrier is the distance from the Fermi level to the film's band edge, extrapolated to its outermost cations along the straight line of the electrostatic potential at its middle's atoms, whose slope is the field. In a polar (001) fluorite that line is fitted with a tail from each face, which falls to 31% a plane, so its field is the one that the middle would have without the faces' distortions. The values with HSE06's edges are r²SCAN+rVV10's, moved by HSE06's shift of the edge in the film's bulk, so for one bulk their changes are r²SCAN+rVV10's own. These ideal interfaces miss our marks against measured ones, which are rough, oxidised and full of defects. Our 52 barriers with HSE06's edges are a mean of 0.6 eV (28%) off, counting three that we couldn't calculate as wholly wrong, and their changes between electrodes 0.47 eV (94%), with 71% of signs right. In GaN the Fermi level always came out too near the valence band, by up to 1.2 eV. In our own tests, HSE06 in the whole stack differed from its edges alone by a mean of 0.15 eV, and by up to 0.7 (25%). An electrode twice as thick moved two stacks' barriers by up to 0.07 eV (3%), and Quantum ESPRESSO matched VASP's PBEsol barriers to a mean of 0.01 eV (under 1%). Faces of nearly the same energy can have very different barriers, and the search can miss a lower one. Between HfO₂, Hf₀.₅Zr₀.₅O₂ and ZrO₂ on one electrode, beyond the usual shift between those films, 30% of the barriers differed by over 0.25 eV (14% of their mean), and the worst by 2.5 eV, which can reverse the change on switching. So such a difference may come from the face that was found, and not from the film or electrode."], "members": [{"member": "BaTiO₃", "note": "Its cell has 16 Å², with an electrode strained by up to 4%. Polarised upwards: Its polarisation reversed. It has doubts on the k-mesh and carriers that may spill into the film in r²SCAN+rVV10.", "HSE06's edges on r²SCAN+rVV10's line-up": 0.56}, {"member": "PbTiO₃", "note": "Its cell has 15 Å², with an electrode strained by up to 6%. Polarised upwards: Its polarisation reversed. The film is reconstructed at the face that the polarisation points away from, which can move a barrier by several tenths of an eV. It has doubts on the k-mesh. ", "HSE06's edges on r²SCAN+rVV10's line-up": 1.47}]}, {"quantity": "the electron barrier at the top electrode, with the polarisation pointing away from it, in eV", "methods_and_checks": ["Each is a shorted, periodic stack at 0 K, relaxed in r²SCAN+rVV10 in VASP from one domain, with interfaces that the learned potential PET-MAD proposed. The other methods are single points on that structure. The electrodes are strained onto the film, by amounts and in cells that can differ between members. An alloy is one ordered arrangement. A stack with an electrode of pure Fe, Co or Ni has collinear spin, and any other has no spin, even if it's magnetic. A barrier is the distance from the Fermi level to the film's band edge, extrapolated to its outermost cations along the straight line of the electrostatic potential at its middle's atoms, whose slope is the field. In a polar (001) fluorite that line is fitted with a tail from each face, which falls to 31% a plane, so its field is the one that the middle would have without the faces' distortions. These ideal interfaces miss our marks against measured ones, which are rough, oxidised and full of defects. Our 52 barriers with HSE06's edges are a mean of 0.6 eV (28%) off, counting three that we couldn't calculate as wholly wrong, and their changes between electrodes 0.47 eV (94%), with 71% of signs right. In GaN the Fermi level always came out too near the valence band, by up to 1.2 eV. In our own tests, HSE06 in the whole stack differed from its edges alone by a mean of 0.15 eV, and by up to 0.7 (25%). An electrode twice as thick moved two stacks' barriers by up to 0.07 eV (3%), and Quantum ESPRESSO matched VASP's PBEsol barriers to a mean of 0.01 eV (under 1%). Faces of nearly the same energy can have very different barriers, and the search can miss a lower one. Between HfO₂, Hf₀.₅Zr₀.₅O₂ and ZrO₂ on one electrode, beyond the usual shift between those films, 30% of the barriers differed by over 0.25 eV (14% of their mean), and the worst by 2.5 eV, which can reverse the change on switching. So such a difference may come from the face that was found, and not from the film or electrode."]}, {"quantity": "the upward polarisation in the film's middle, as a share of the bulk's at the same strain, after relaxing from the upward state", "methods_and_checks": ["Each is a shorted, periodic stack at 0 K, relaxed in r²SCAN+rVV10 in VASP from one domain, with interfaces that the learned potential PET-MAD proposed. The other methods are single points on that structure. The electrodes are strained onto the film, by amounts and in cells that can differ between members. An alloy is one ordered arrangement. A stack with an electrode of pure Fe, Co or Ni has collinear spin, and any other has no spin, even if it's magnetic. The barriers' changes on switching also miss our mark. Eight are a mean of 0.7 eV (130%) from measured ones, which is worse than guessing no change. SrRuO₃'s screening length on BaTiO₃ is 2.1 and 3.4 times two measured ones. An electrode twice as thick moved two stacks' changes by 0.05 eV (14 and 10%). Faces of nearly the same energy can have very different barriers, and the search can miss a lower one. Between HfO₂, Hf₀.₅Zr₀.₅O₂ and ZrO₂ on one electrode, beyond the usual shift between those films, 30% of the barriers differed by over 0.25 eV (14% of their mean), and the worst by 2.5 eV, which can reverse the change on switching. So such a difference may come from the face that was found, and not from the film or electrode."], "members": [{"member": "BaTiO₃", "note": "Its cell has 16 Å², with an electrode strained by up to 4%. Polarised upwards: Its polarisation reversed. It has doubts on the k-mesh and carriers that may spill into the film in r²SCAN+rVV10.", "r²SCAN+rVV10": -0.97}, {"member": "PbTiO₃", "note": "Its cell has 15 Å², with an electrode strained by up to 6%. Polarised upwards: Its polarisation reversed. The film is reconstructed at the face that the polarisation points away from, which can move a barrier by several tenths of an eV. It has doubts on the k-mesh. ", "r²SCAN+rVV10": -0.69}]}, {"quantity": "the downward polarisation in the film's middle, as a share of the bulk's at the same strain, after relaxing from the downward state", "methods_and_checks": ["Each is a shorted, periodic stack at 0 K, relaxed in r²SCAN+rVV10 in VASP from one domain, with interfaces that the learned potential PET-MAD proposed. The other methods are single points on that structure. The electrodes are strained onto the film, by amounts and in cells that can differ between members. An alloy is one ordered arrangement. A stack with an electrode of pure Fe, Co or Ni has collinear spin, and any other has no spin, even if it's magnetic. The barriers' changes on switching also miss our mark. Eight are a mean of 0.7 eV (130%) from measured ones, which is worse than guessing no change. SrRuO₃'s screening length on BaTiO₃ is 2.1 and 3.4 times two measured ones. An electrode twice as thick moved two stacks' changes by 0.05 eV (14 and 10%). Faces of nearly the same energy can have very different barriers, and the search can miss a lower one. Between HfO₂, Hf₀.₅Zr₀.₅O₂ and ZrO₂ on one electrode, beyond the usual shift between those films, 30% of the barriers differed by over 0.25 eV (14% of their mean), and the worst by 2.5 eV, which can reverse the change on switching. So such a difference may come from the face that was found, and not from the film or electrode."], "members": [{"member": "BaTiO₃", "note": "Its cell has 16 Å², with an electrode strained by up to 4%. Polarised upwards: Its polarisation reversed. It has doubts on the k-mesh and carriers that may spill into the film in r²SCAN+rVV10.", "r²SCAN+rVV10": 0.97}, {"member": "PbTiO₃", "note": "Its cell has 15 Å², with an electrode strained by up to 6%. Polarised upwards: Its polarisation reversed. The film is reconstructed at the face that the polarisation points away from, which can move a barrier by several tenths of an eV. It has doubts on the k-mesh. ", "r²SCAN+rVV10": 0.7}]}]}